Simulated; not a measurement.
{"formula": "C12H8O4", "space_group": "P-1", "property": "spin–orbit splittings at the band edges", "method": {"name": "r²SCAN with spin–orbit coupling", "program": "dft", "known_error": "In our tests on 11 semiconductors with no atom heavier than tellurium, r²SCAN's split-off energies were typically 5% under the measured ones (in Carrier and Wei, arXiv:cond-mat/0403409), while its gaps are usually too narrow, and its spin splittings have had only one test against measurement (Sakano et al., arXiv:1205.3005)."}, "notes": ["The bands, and so the gap, were made self-consistent with spin–orbit coupling, with no atom moved.", "The crystal has an inversion, which with time reversal keeps every level twofold, so no band's spins are split.", "Coordinates of k are in the reciprocal axes of the conventional cell.", "The remaining notes are on the crystal's structure and ground state.", "In a crystal of molecules, the gap in r²SCAN+rVV10 was typically 35 to 45% narrower than by G₀W₀ in our tests."], "structure": {"cell": {"a": 7.053, "b": 8.841, "c": 9.151, "alpha": 112.9, "beta": 106.39, "gamma": 88.09}, "sites": [["C", "2i", 0.0974, 0.1946, 0.185], ["C", "2i", 0.1133, 0.1931, 0.5013], ["C", "2i", 0.1734, 0.345, 0.3408], ["C", "2i", 0.1868, 0.3436, 0.4942], ["C", "2i", 0.2145, 0.4969, 0.1723], ["C", "2i", 0.2286, 0.49, 0.3271], ["C", "2i", 0.2598, 0.4872, 0.6399], ["C", "2i", 0.2665, 0.6411, 0.1647], ["C", "2i", 0.3007, 0.6349, 0.4756], ["C", "2i", 0.3161, 0.6289, 0.6305], ["C", "2i", 0.3347, 0.7847, 0.3109], ["C", "2i", 0.3523, 0.7814, 0.4628], ["H", "2i", 0.0775, 0.0916, 0.6403], ["H", "2i", 0.1665, 0.9869, 0.0504], ["H", "2i", 0.1604, 0.3877, 0.0588], ["H", "2i", 0.2678, 0.4833, 0.7582], ["H", "2i", 0.2523, 0.6464, 0.0459], ["H", "2i", 0.37, 0.7398, 0.742], ["H", "2i", 0.3704, 0.8981, 0.3016], ["H", "2i", 0.4041, 0.891, 0.5761], ["O", "2i", 0.0262, 0.0746, 0.3738], ["O", "2i", 0.0728, 0.8208, 0.9061], ["O", "2i", 0.1439, 0.196, 0.6508], ["O", "2i", 0.2314, 0.0914, 0.1506]], "relaxed_in": "r²SCAN+rVV10", "starting_structure": "a measured one from the Crystallography Open Database"}, "values": {"r²SCAN_gap_without_the_coupling_eV": 2.49, "r²SCAN_gap_with_the_coupling_eV": 2.49, "valence_top_at": "zone-boundary point k = (0.5, 0.5, −0.5)", "conduction_bottom_at": "near k = (−0.2, 0.47, 0.04)", "valence_spin_splitting_meV": 0, "valence_spin_splitting_coefficient_α_eV_Å": 0, "conduction_spin_splitting_meV": 0, "conduction_spin_splitting_coefficient_α_eV_Å": 0}, "ground_state": {"method": "r²SCAN+rVV10", "program": "dft", "energy_above_hull_meV_per_atom": 192, "magnetic_order": "none"}, "notes_on_the_results": {"notes": ["Without the coupling, neither edge is a threefold level that lies clear of the other bands, so no split-off energy is given.", "The remaining notes are on the crystal's structure and ground state.", "Its volume ends 6% smaller than in the measured structure from which it began. The calculation leaves out thermal and zero-point expansion."]}, "run_times": {"this_property": ["r²SCAN single point, 2 runs (48 atoms): 12 s (24 k-points) and 16 s (80 k-points) on 16 vCPUs (Intel Xeon).", "r²SCAN single point with band energies, 3 runs (48 atoms, 24 k-points): from 10 s (bands at 15 k-points) to 49 s (bands at 85 k-points) on 16 vCPUs (Intel Xeon), summing to 82 s.", "r²SCAN+SOC single point with band energies (48 atoms, 24 k-points, with a search for the band edges over many further k-points): 40 s on 16 vCPUs (Intel Xeon).", "Together these used 40 vCPU-minutes."]}}